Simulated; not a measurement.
{"step": "CH2CHCH* → CHCHCH* + H*", "face": "CoAl(110)", "about": "Part of a network of reactions for the thermal atomic layer deposition of CoAl on itself. The slab was cut from the crystal at rev-vdW-DF2's lattice (a = 2.839 Å), and is 6.2 Å thick, with its lowest 50% of atoms held and Al and Co outermost. It's the face that NiAl and RhAl have lowest in rev-vdW-DF2, and its surface energy is 5% above that of CoAl's own lowest, (210), at the middle of the film's range of chemical potentials. In rev-vdW-DF2's tests of this slab with Cl, CO and an adatom, a finer k-mesh than the energies' moved an energy of adsorption by up to 0.02 eV (0.8%), a wider cell (where the site was the same) by 0.006 eV (0.3%), and more held layers by 0.04 eV (1.9%), where the percentages are of those energies' mean size. The clean slab has no moment in rev-vdW-DF2, but r²SCAN+rVV10 has a magnetic state that is 41 meV an atom lower, which isn't used.", "method": "Plane-wave PAW DFT in our DFT code. rev-vdW-DF2 made the structures and vibrations, from starts that learned potentials proposed, and r²SCAN+rVV10, optB88-vdW and RPBE are single points on those structures. optB88-vdW is close kin to rev-vdW-DF2, so their agreement shows little, and RPBE has no dispersion, so it binds large fragments too weakly. A star marks what is adsorbed. Each fragment is alone in its cell on a clean face, where a film that grows is crowded and rough. Energies are electronic, with no zero-point energy unless they say so. The slab is Al32Co32, with its lowest 32 atoms held, in a cell of 0.91 nm² by 22.5 Å, with a dipole correction. Its k-mesh is 2×2 shifted for structures and 3×3 shifted for energies, which are extrapolated from a Gaussian smearing of 0.2 eV. Each energy had a search for lower electronic states. rev-vdW-DF2's also tested for a magnet, and the other methods have spin only where it found one. Wavenumbers are with the slab held still, so by the reduced mass the stretch of a bond to one of its atoms is too low, by up to about half where that atom is much the lighter. Reactants and products are each at their lowest found, and apart, from runs that aren't among those timed here. Atoms count as bonded within 1.22 times the sum of their covalent radii plus 0.1 Å, and hollows of different stacking aren't told apart.", "search": "The learned potential PET-MAD began 18 scans and 40 guesses with the bonds half made, and refined the lowest, which it also tried at 24 other places. Another learned potential climbed from 32 copies of the lowest tops. DFT tried 3 of the lowest paths, and a lower one may exist. Moves between sites and conformers are taken to be faster than the step. One calculator jumped between all these structures, which is the likely cause of any warning on its trajectory's energy.", "known_errors": ["Against 15 barriers of small molecules on Ru, Rh, Ir and NiAl, derived from measurements (three are those of functionals that match molecular beams, one of them RPBE), the mean absolute error was 0.41 eV (46% of the mean size) in rev-vdW-DF2, 0.50 (55%) in r²SCAN+rVV10, 0.35 (39%) in optB88-vdW and 0.16 (18%) in RPBE. On average rev-vdW-DF2 put the 7 from the gas 0.56 eV (77%) too low, the 5 splittings on the surface 0.29 eV (31%) too low and the 3 recombinations 0.28 eV (22%) too high. In rev-vdW-DF2, 29 differences between them of over 0.2 eV (0.87 on average) were 58% off, and 86% had the right sign. So rev-vdW-DF2 missed our pass mark (0.2 eV and 25%, with differences under 50% off and 85% right in sign). RPBE met it. Trends between faces are barely tested. No measured case had a halogen, a precursor or a large ligand, or was on Mo or a silicide.", "A random 162 steps were searched again on PET-MAD alone, about three times as hard and from another seed. In rev-vdW-DF2 its top was over 0.1 eV lower (about 14% of a typical barrier) in 24, and that much higher in 11. Only 10 of the lower ones were converged saddles that lead to the products, and those were at most 0.5 eV lower.", "As a test of the program alone, VASP made r²SCAN+rVV10 single points on the same structures for 1099 steps of smaller fragments without spin. Its barriers differed from our DFT code's by a mean 0.004 eV (0.6% of their mean size), and by at most 0.03."], "outcome": "The top is a saddle that was converged on DFT's forces, with a negative curvature along its mode. DFT relaxations from its two sides gave the structures before and after it. Those could stop at 0.05 eV/Å, so either may be a shelf and no true minimum.", "top_above_the_reactants_eV": {"rev-vdW-DF2": 0.41, "r²SCAN+rVV10": 0.32, "optB88-vdW": 0.43, "RPBE": 0.54, "range": "0.22 eV, 52% of their mean size (0.11 eV without RPBE)"}, "reaction_energy_eV": {"rev-vdW-DF2": -0.19, "r²SCAN+rVV10": -0.3, "optB88-vdW": -0.18, "RPBE": 0.07, "range": "0.37 eV, 200% of their mean size (0.12 eV without RPBE)", "signs": "differ, but only by RPBE's"}, "rates": {"about": "By transition-state theory, at kT/h over the highest in free energy of the top and the two sides, with no tunnelling, diffusion or count of equivalent paths. Where two fragments meet, a constant is per site, and is to be multiplied by both coverages. The adsorbate's atoms vibrate harmonically on a rigid slab, with imaginary modes and those under 50 cm⁻¹ raised to that, which understates the entropy of what is loosely bound.", "°C": [200, 300, 400], "forward": {"rev-vdW-DF2_zero_point_change_to_the_top_eV": -0.13, "rev-vdW-DF2_prefactor_over_the_top_at_300_°C_per_s": "4.1e+12", "log10_rate_constant_per_s": {"rev-vdW-DF2": [9.5, 10.1, 10.5], "r²SCAN+rVV10": [10.5, 10.9, 11.2], "optB88-vdW": [9.4, 10.0, 10.4], "RPBE": [8.2, 9.0, 9.6], "range": [2.3, 1.9, 1.6], "range_without_RPBE": [1.1, 0.9, 0.8]}}, "backward": {"rev-vdW-DF2_zero_point_change_to_the_top_eV": 0.05, "rev-vdW-DF2_prefactor_over_the_top_at_300_°C_per_s": "7.0e+12", "log10_rate_constant_per_s": {"rev-vdW-DF2": [5.8, 7.0, 7.9], "r²SCAN+rVV10": [5.7, 6.9, 7.8], "optB88-vdW": [5.8, 7.1, 7.9], "RPBE": [7.3, 8.3, 9.0], "range": [1.6, 1.4, 1.2], "range_without_RPBE": [0.1, 0.2, 0.1]}}}, "in_rev-vdW-DF2": {"apart": {"CH2CHCH*": "C to 1 Al and 2 Co; C to 1 Co (×2)", "CHCHCH*": "C to 1 Al and 2 Co (×2); C to 1 Co", "H*": "H to 2 Co"}, "along_the_path": {"before": {"eV_against_the_top_on_the_structures_mesh": -0.24, "parting_C5–H7_Å": 1.18, "bonded": "C to 2 Al and 1 Co; C to 1 Co; C to 1 Al and 2 Co; H to 1 Co"}, "top": {"eV_against_the_top_on_the_structures_mesh": 0.0, "parting_C5–H7_Å": 1.64, "bonded": "C to 2 Al and 1 Co; C to 1 Co; C to 1 Al and 2 Co; H to 1 Co"}, "after": {"eV_against_the_top_on_the_structures_mesh": -0.17, "parting_C5–H7_Å": 2.29, "bonded": "C to 2 Al and 1 Co; C to 1 Co; C to 1 Al and 2 Co; H to 1 Al and 1 Co"}}, "at_the_top": {"bonds_to_the_slab_Å": {"C1–Al(s)": [2.01, 2.37], "C1–Co(s)": [2.12], "C3–Co(s)": [2.07], "C5–Co(s)": [1.96, 2.16], "C5–Al(s)": [2.19], "H7–Co(s)": [1.51]}, "own_bonds_Å": {"C1–H2": 1.1, "C1–C3": 1.41, "C3–H4": 1.1, "C3–C5": 1.43, "C5–H6": 1.11}, "bader_charge_e": -1.55, "bader_charges_e": {"C1": -0.89, "H2": 0.01, "C3": -0.08, "H4": 0.04, "C5": -0.58, "H6": 0.02, "H7": -0.08}, "work_function_eV": {"clean": 5.0, "with_it": 4.43}, "d_band_centre_of_the_bonded_atoms_when_clean_eV": -0.72, "largest_move_of_a_slab_atom_Å": 0.22, "wavenumbers_cm-1": "740i 214 253 272 388 420 460 498 640 800 848 926 1027 1096 1182 1257 1370 1874 2843 2934 3020", "structure_Å": "C1 0.00 0.00 1.49; H2 0.02 0.95 2.05; C3 0.86 -0.99 2.00; H4 1.54 -0.80 2.84; C5 0.87 -2.29 1.39; H6 1.49 -3.00 1.99; H7 -0.69 -2.79 1.38; Al(s) 0.53 1.68 -0.10; Al(s) -1.28 -0.58 0.05; Co(s) 1.33 -0.71 0.00; Al(s) 2.27 -3.05 -0.10; Co(s) -0.27 -2.92 -0.07"}}, "run_times": ["a search for a fragment's poses with the learned potential PET-MAD (71 atoms): 375 s on 16 vCPUs (AMD EPYC).", "a search for a step's saddles with the learned potential PET-MAD (71 atoms): 756 s on 16 vCPUs (AMD EPYC).", "rev-vdW-DF2 search for a saddle and its ends in our DFT code, with the learned potential PET-MAD choosing the steps (71 atoms): 263 s on 16 vCPUs (AMD EPYC).", "rev-vdW-DF2 relaxation of a slab in our DFT code (64 atoms): 17 s on 16 vCPUs (AMD EPYC).", "rev-vdW-DF2 single point on a slab in our DFT code, with a search for lower electronic states, 3 runs (64 to 71 atoms): 11 to 392 s each on 16 vCPUs (AMD EPYC).", "r²SCAN+rVV10 single point on a slab in our DFT code, with a search for lower electronic states, 2 runs (64 to 71 atoms): 62 to 143 s each on 16 vCPUs (AMD EPYC).", "optB88-vdW single point on a slab in our DFT code, with a search for lower electronic states, 2 runs (64 to 71 atoms): 23 to 50 s each on 16 vCPUs (AMD EPYC).", "RPBE single point on a slab in our DFT code, with a search for lower electronic states, 2 runs (64 to 71 atoms): 15 to 24 s each on 16 vCPUs (AMD EPYC).", "searches for saddles and their ends with a learned potential, and not DFT (71 atoms): 20 s on one shared H100.", "rev-vdW-DF2 force constants of an adsorbate by finite differences in our DFT code, 2 runs (71 atoms): 208 to 282 s each on 16 vCPUs (AMD EPYC)."]}